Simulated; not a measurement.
{"formula": "AlPS4", "space_group": "P-42c", "property": "core-level binding energy in X-ray photoemission", "of": {"line": "Al 2p3/2"}, "method": {"name": "HSE06 without the valence electrons' spin–orbit coupling, with a core electron taken out of one atom in a supercell of 48 atoms, and the valence electrons relaxed (ΔSCF)", "program": "dft", "known_error": "In our tests without moments, this calculation in HSE06 missed 25 measured lines of B to Ti by 0.45 eV on average, mostly on the low side."}, "notes": ["The hole leaves the supercell charged. The DFT code adds 0.48 eV for its periodic images, with the electrons' permittivity of 4.0 to 4.2 that it gives in r²SCAN.", "Counted from the valence band's top, an energy tells as much of that top as of the atom's charge, and a spectrum that is counted from the Fermi level would lie higher.", "The energies are the calculation's own, with no measured line to set their scale. In the supercell, the DFT code's search for a lower state of the electrons was off. Satellites, vibrations and surfaces are left out.", "The remaining notes are on the crystal's structure and ground state.", "The gap in r²SCAN+rVV10 is typically 20 to 30% too narrow, by our tests."], "structure": {"cell": {"a": 5.678, "c": 8.968}, "sites": [["Al", "2a", 0, 0, 0.25], ["P", "2b", 0.5, 0, 0.25], ["S", "8n", 0.2042, 0.2764, 0.6235]], "relaxed_in": "r²SCAN+rVV10", "starting_structure": "a calculated one from the Materials Project"}, "values": {"binding_energy_from_the_valence_band_top_eV": 72.83, "counted_from": "the valence band's top"}, "ground_state": {"method": "r²SCAN+rVV10", "program": "dft", "energy_above_hull_meV_per_atom": 0, "magnetic_order": "none"}, "notes_on_the_results": {"notes": ["The same calculation in plain r²SCAN gives 74.81 eV. Part of that difference is the core's own, and alike in all of the element's crystals."]}, "run_times": {"this_property": ["HSE06 single point (12 atoms, 16 k-points): 14 s on 16 vCPUs (AMD EPYC).", "r²SCAN DFPT permittivity and Born charges with their ground state (12 atoms, 64 k-points, 64-point k-mesh for the field's response in a reduced basis): 98 s on 16 vCPUs (Intel Xeon).", "pydefect, image-charge correction: 2 s on 4 vCPUs (AMD EPYC).", "HSE06 ΔSCF core-level binding energy from a ground state and a spin-polarised core-hole run (48 atoms, 4 k-points): 3.2 min on 32 vCPUs (AMD EPYC).", "r²SCAN+rVV10 single point (12 atoms, 16 k-points): 7 s on 4 vCPUs (Intel Xeon).", "r²SCAN single point (12 atoms, 16 k-points): 2 s on 4 vCPUs (AMD EPYC).", "r²SCAN ΔSCF core-level binding energy from a ground state and a spin-polarised core-hole run (48 atoms, 4 k-points): 50 s on 16 vCPUs (AMD EPYC).", "Together these used 2.4 vCPU-hours."]}}